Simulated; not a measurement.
{"formula": "ZrNiSn", "space_group": "F-43m", "property": "the elastic constants, and the bulk, shear and Young's moduli, in HSE06+D3", "method": {"name": "small strains in HSE06, starting from the crystal as relaxed in HSE06+D3", "program": "dft", "run_in": "HSE06+D3", "as_run": ["The DFT code strained the relaxed crystal in HSE06+D3. Its stresses are corrected for a coarse k-mesh by runs of r²SCAN+rVV10."], "in_general": "The crystal is relaxed in HSE06, with D3 dispersion if its ground state is in HSE06+D3 or has layers, chains or molecules, and strained slightly along each independent direction, in its magnetic order. Each cell's atoms are relaxed on a coarse k-mesh, and r²SCAN's change of stress on a fine one corrects for that, except in magnetic, correlated or nearly gapless insulators. The moduli are Hill's means at 0 K. The DFT code relaxes the crystal and each strained cell's atoms, and gives the stresses. Our own scripts combine them and fit the constants."}, "notes": ["The DFT code strained the relaxed crystal in HSE06+D3. Its stresses are corrected for a coarse k-mesh by runs of r²SCAN+rVV10."], "values": {"bulk_modulus_in_HSE06+D3_in_GPa": 148, "shear_modulus_in_HSE06+D3_in_GPa": 92, "Young's_modulus_in_HSE06+D3_in_GPa": 228}, "structure": {"cell": {"a": 6.01}, "sites": [["Zr", "4a", 0, 0, 0], ["Ni", "4c", 0.25, 0.25, 0.25], ["Sn", "4b", 0.5, 0.5, 0.5]], "relaxed_in": "HSE06+D3", "starting_structure": "a calculated one from the Materials Project"}, "notes_on_the_results": {"notes": ["Elastic constants in GPa (atoms relaxed under strains of about 1%): C₁₁ = 290, C₁₂ = 77.3, C₄₄ = 83.4.", "A polycrystal, by Hill's mean: bulk modulus 148 GPa, shear modulus 91.8 GPa, Young's modulus 228 GPa, Poisson's ratio 0.24.", "Held at the hybrid's lattice and not its own, and with its atoms relaxed, r²SCAN+rVV10 gives a bulk modulus of 162 GPa and a shear modulus of 91.8 GPa."]}, "run_times": {"this_calculation": ["r²SCAN+rVV10 relaxation in a fixed cell for the elastic constants, 3 runs (3 atoms, 1,024 k-points): from 14 s (1 step) to 1.9 min (5 steps) on 4 vCPUs (AMD EPYC), summing to 3.4 min.", "HSE06+D3 relaxation in a fixed cell for the elastic constants, 2 runs (3 atoms, 5×5×5 k-mesh, 2 steps): 34 to 38 s each on 16 vCPUs (AMD EPYC).", "r²SCAN+rVV10 single point for the elastic constants, 4 runs (3 atoms): from 7 s (5×5×5 k-mesh) to 23 s (1,024 k-points) on 4 vCPUs (AMD EPYC), summing to 58 s.", "Together these used 37 vCPU-minutes."]}}